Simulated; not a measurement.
{"formula": "SiO2", "space_group": "C2/c", "property": "point defect", "of": {"defect": "interstitial H"}, "method": {"name": "HSE06 supercell at one k-point, with the atoms held where r²SCAN left them after a search in PBEsol, and corrected for its size", "program": "VASP 6.6.1, with our DFT code for the band gap and the permittivities, and pydefect 0.10.1 for the correction", "known_error": "Hydrogen's levels were 0.09 eV from measured ones on average in eight semiconductors, though in wide gaps it came out deep where a shallow state is also seen."}, "notes": ["Charges from +1 to −1 were calculated, in a supercell of 96 atoms whose images lie 11.3 Å apart. There, at one mean-value k-point, away from Γ, VASP relaxed twelve defect structures with PBEsol, and then, with r²SCAN, the best at each charge that the defect held. A relaxation stops, often at its first step in the second functional, once it is predicted to gain under 4 meV more in the first or 8 meV in the second, and that gain is counted. One that runs out of steps may have up to 50 meV left. The size correction (after Kumagai and Oba) uses a static permittivity of 5.0 to 5.2 by axis.", "Only its likeliest places were calculated, so a lower one may have been missed. Only the nearest neighbours are listed, so longer bonds may be left out.", "The remaining notes are on the crystal's structure and ground state.", "The measured crystal that matches it was made under high pressure, and may be only metastable at normal pressure.", "A real form can lie above another if it is made at high pressure or temperature. DFT can also misrank two forms, as r²SCAN puts rutile above anatase, and hcp Co above bcc.", "The gap in r²SCAN is typically 20 to 30% too narrow, by our tests."], "caution": "Some of these results are doubtful; see the notes after them.", "values": {"host_band_gap_eV": 7.71, "stable_charges": [1, -1], "transition_levels": [{"charges": "+1/-1", "above_valence_band_eV": 5.02, "below_conduction_band_eV": 2.68}]}, "structure": {"cell": {"a": 7.148, "b": 12.396, "c": 7.134, "beta": 119.56}, "sites": [["Si", "8f", 0.1822, 0.1415, 0.0725], ["Si", "8f", 0.216, 0.4081, 0.4588], ["O", "4c", 0.25, 0.25, 0], ["O", "4e", 0, 0.3659, 0.25], ["O", "8f", 0.0759, 0.1261, 0.5606], ["O", "8f", 0.209, 0.4617, 0.977], ["O", "8f", 0.2343, 0.3536, 0.6721]], "relaxed_in": "r²SCAN", "starting_structure": "a measured one from the Crystallography Open Database"}, "ground_state": {"method": "r²SCAN", "program": "our DFT code", "energy_above_hull_meV_per_atom": 14, "magnetic_order": "none"}, "notes_on_the_results": {"notes": ["VASP then ran HSE06 on three of the defect's structures and on the perfect cell, with the atoms held. Those are the states that were stable in r²SCAN or might become so, and the hybrid hasn't tested any other charge. The valence-band top is the perfect cell's highest level, moved by r²SCAN's step from its k-point to the true top, and the gap of 7.7 eV is HSE06's by our DFT code.", "As the Fermi level rises through the gap, the defect's charge goes from +1 to −1. (+1/−1) lies 5.02 eV above the valence-band top and 2.68 eV below the conduction-band bottom. It takes more than one electron at once (negative U), and there the charge 0 lies 0.87 eV higher.", "Counting from the valence-band top, the study from r²SCAN's energies, in the same gap, has (+1/−1) at 4.96 eV.", "At a charge of +1, it has 2 O at 1.13 to 1.35 Å. At a charge of −1, it has 2 Si at 1.64 to 1.84 Å.", "HSE06 often makes so wide a gap too narrow, by a few tenths of an eV or, in the widest, by over 2 eV, so levels may lie further from one edge or both than is given, and one just inside the true gap may be missed.", "The remaining notes are on the crystal's structure and ground state.", "The crystal lies 14 meV per atom above another structure of this formula, a measured one (COD 9005017) in space group P3_221."]}, "run_times": {"this_property": ["Our DFT code, r²SCAN single point (24 atoms, 40 k-points): 9 s on 4 vCPUs (Intel Xeon Platinum 8488C).", "Our DFT code, HSE06 single point with band energies (24 atoms, 3×3×3 k-mesh, bands at 1 k-point): 50 s on 16 vCPUs (Intel Xeon).", "Our DFT code, r²SCAN single point with band energies (24 atoms, 4×4×4 k-mesh, bands at 4 k-points): 15 s on 4 vCPUs (Intel Xeon 6975P-C).", "Our DFT code, r²SCAN DFPT Γ-point phonons, permittivity and Born charges with their ground state (24 atoms, 40 k-points, further k-points of its own for the field's response): 2.4 min on 4 vCPUs (Intel Xeon 6975P-C).", "pydefect, finite-size charge corrections, 14 runs: 2 to 3 s each on 4 vCPUs, summing to 30 s.", "Its runs, timed or not, include those on the perfect crystal, and the semilocal search for the defect's structures."]}}